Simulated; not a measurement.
{"formula": "Ba2YCrO6", "space_group": "Fm-3m", "property": "band gap and magnetic moments under pressure", "method": {"name": "r²SCAN+U (U = 1 eV on Cr), from cells of slightly less and more volume with the shape and atoms relaxed, at 0 K", "program": "dft", "known_error": "In our tests of r²SCAN on nine mostly stiff crystals without moments, the gap's dE/d ln V was on average 1.0 eV from the measured one and its dE/dP 7 meV per GPa, though a soft crystal's error per GPa can be many times that, and those tests say nothing of a magnet's slopes."}, "notes": ["The remaining notes are on the crystal's structure and ground state.", "r²SCAN+U can choose the wrong magnetic order, or give one to a crystal that really has none."], "caution": "Some of these results are doubtful; see the notes after them.", "values": {"gap_slope_with_pressure_meV_per_GPa": 0.7, "gap_slope_with_log_volume_eV": -0.11, "least_direct_gap_slope_with_log_volume_eV": -0.24, "log_moment_slope_with_log_volume": 1.13, "hydrostatic_bulk_modulus_GPa": 151}, "structure": {"cell": {"a": 8.223}, "sites": [["Ba", "8c", 0.25, 0.25, 0.25], ["Y", "4a", 0, 0, 0], ["Cr", "4b", 0.5, 0.5, 0.5], ["O", "24e", 0.2713, 0, 0]], "relaxed_in": "r²SCAN+U (U = 1 eV on Cr)", "starting_structure": "a calculated one from the Alexandria database"}, "ground_state": {"method": "r²SCAN+U", "program": "dft", "energy_above_hull_meV_per_atom": 96, "band_gap_eV": 0.53, "magnetic_order": "ferromagnetic"}, "notes_on_the_results": {"notes": ["With 2% less and more volume (steps of 0.02 in ln V), and the shape and atoms relaxed, in the same magnetic order, the pressure changes by +3.15 and −2.88 GPa, which is a bulk modulus of 151 GPa.", "The r²SCAN+U gap changes by +1 meV when squeezed and by −3 meV when stretched, so dE/d ln V is −0.11 eV and dE/dP is 0.7 meV per GPa. The two sides differ, so that slope is rough.", "The least direct gap changes by +4 meV when squeezed and by −6 meV when stretched, so its dE/d ln V is −0.24 eV and its dE/dP is 1.6 meV per GPa.", "The integral of the spin density's size, which is 0.15 μB per atom, changes by −2.15% when squeezed and by +2.39% when stretched, so d ln m/d ln V is 1.13. The net moment doesn't change.", "A slope of under 1 eV in the volume is within the method's error, so even its sign is unsure.", "The remaining notes are on the crystal's structure and ground state.", "In our tests on oxides of tetravalent or pentavalent Cr, so narrow a gap in r²SCAN with a U was typically a quarter of HSE06's. So it may be several times too narrow, though the only one that we could set against measurement was too wide."]}, "run_times": {"this_property": ["r²SCAN+U relaxation in a fixed cell, 5 runs (10 atoms, 7×7×7 k-mesh, spin-polarised): from 9 s (1 step) to 17 s (3 steps) on 16 vCPUs (AMD EPYC), summing to 55 s.", "r²SCAN+U single point with band energies, 3 runs (10 atoms, 7×7×7 k-mesh, bands at 38 k-points, spin-polarised): 10 s each on 16 vCPUs, summing to 30 s.", "Together these used 23 vCPU-minutes."]}}